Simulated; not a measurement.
{"material": "amorphous SiO₂/largely crystalline HfO₂ with an oxide layer of 50% Mo and 50% Zr", "family": "dipole layers between amorphous silica and largely crystalline hafnia", "design": {"dopant": "Zr", "codopant": "Mo", "share": 50}, "added_cations_1e14_per_cm2": {"Mo": 3.63, "Zr": 3.63}, "method": "Learned potentials made this structure. NEP89 quenched the two films, and PET-MAD relaxed them, and then, with every mass set to 25 u, melted the middle of the stack at 5000 K, held it at 3200 K for 4.5 ps, cooled it to 1400 K in 9 ps and then to 100 K, and relaxed it. r²SCAN at 500 eV (PAW, Γ point, dipole correction) then relaxed it for up to 12 steps, towards 0.12 eV/Å. Atoms tagged 0 stayed where the potentials put them, and those tagged 2 moved as one body. The undoped stacks' and crystalline oxides' values were calculated beforehand in the DFT code, with the same PAW files. A threshold shift is the vacuum step of a blank, which is the same stack with a layer of HfO₂, less this stack's.", "check_against_measurements": "This method missed its check: for six elements, differences between mean shifts were 0.32 V off, where 0.25 was allowed and predicting no change gives 0.44. That supports a large change's direction, and not its size. The other quantities are unchecked. No measured shift was compared for Mo. No measured shift was compared for Zr.", "limits": "There is no silicon channel, gate metal or fixed charge, and the layer was put at the interface by hand. The potentials have no explicit long-range electrostatics. PET-MAD's energies favour large dipoles more than r²SCAN's do, so it probably exaggerates differences between layers. The slab's free faces can set its gap. The melt's height is fixed by an assumed volume for each oxide, which the added thickness mostly repeats.", "note": "This is one small glass. Its step scatters from glass to glass by 0.6 to 1.2 V, depending on the layer, so only the mean of many is a prediction. A state's shares are as the DFT code divides it among the atoms, and another division would give other shares.", "zero_of_the_shifts": "The blank only adds HfO₂ to HfO₂, which should shift nothing, yet its vacuum step lies 0.26 ± 0.05 V from that of the stack with no layer, for an unknown cause. So the zero of these shifts is unsure by about that much, and those from the blank were mostly more negative than the measured ones. This layer's mean shift is negative from the blank and positive from the stack with no layer, so the calculation doesn't show which way it moves a threshold.", "threshold_shift_of_all_cells_V": {"mean": -0.153, "standard_error": 0.071, "cells": 123, "mean_from_the_stack_with_no_layer": 0.115}, "r2SCAN": {"vacuum_step_hafnia_less_silica_eV": -2.121, "slab_gap_eV": 2.479, "highest_filled_state_shares": {"Si": 0.01, "O": 0.93, "Hf": 0.02, "Zr": 0.04, "Mo": 0.0}, "lowest_empty_state_shares": {"Si": 0.0, "O": 0.39, "Hf": 0.02, "Zr": 0.03, "Mo": 0.56}, "threshold_shift_V": 0.495, "largest_force_left_eV_per_angstrom": 0.066, "dopants": {"Mo": {"effective_coordination_number": 4.01, "oxygen_bond_angstrom": 1.804, "share_of_its_oxygens_on_Si": 0.05, "share_of_its_oxygens_on_Hf": 0.68}, "Zr": {"effective_coordination_number": 4.57, "oxygen_bond_angstrom": 2.04, "share_of_its_oxygens_on_Si": 0.56, "share_of_its_oxygens_on_Hf": 0.39}}, "Si_O_Si_bridges": 43, "oxygens_on_one_Si": 10, "O_O_bonds": 0}, "structure_from_the_learned_potentials": {"cell_angstrom": [10.5, 10.5, 30.0], "elements": "Si Si O O Si O O Si O Si Si Si O O O O Si Si O O O O Si O O O O O Si O Si O O O O O Si O Si O Si O O O O O O O O O Si O Si Si Si Si O Si O O O O O Si Si O O O O O O Si O O O O O O Hf O O O O O Hf O O Hf O Hf O O Hf O O O Hf Hf O Hf Hf O O Hf O O O O Hf Hf O Hf Hf Hf O O O O Hf O O O O O O O Hf O Hf Hf O O Hf O O O O Hf Hf Hf O Hf O O O Zr Mo O O O O O Zr Zr O O O Mo O O Mo O Zr O O O O O Mo O O O", "tags": "1001111011100101110100101010010110101001110001111110100011100001001110101122122121122222211111211212222112122221212111122211111121222121212111221111111111111111111111111111", "positions_angstrom": [[7.511, 3.263, 14.629], [10.06, 7.42, 6.283], [2.42, 7.739, 7.421], [3.655, 8.078, 9.755], [9.52, 9.814, 12.983], [0.764, 3.472, 9.521], [6.476, 3.274, 10.328], [6.4, 3.985, 6.829], [7.029, 0.764, 11.07], [1.377, 1.079, 12.208], [7.07, 1.098, 12.662], [7.18, 6.887, 5.977], [9.618, 8.591, 7.335], [2.803, 1.029, 12.995], [2.889, 2.609, 8.345], [0.652, 9.129, 9.4], [1.013, 3.843, 11.084], [7.762, 3.509, 9.416], [6.654, 5.325, 5.887], [7.682, 4.869, 14.743], [2.307, 5.9, 5.626], [6.117, 7.909, 5.246], [5.088, 3.65, 11.05], [0.992, 3.598, 6.82], [4.261, 4.401, 9.893], [8.722, 7.001, 5.417], [9.604, 7.1, 10.11], [6.251, 1.048, 8.393], [8.091, 9.01, 7.7], [5.388, 4.684, 12.25], [3.432, 8.661, 8.272], [1.674, 0.576, 10.679], [0.349, 0.238, 13.124], [0.709, 1.144, 8.267], [4.403, 2.23, 11.406], [4.889, 4.062, 7.399], [9.197, 5.81, 10.979], [2.571, 5.163, 8.1], [4.986, 8.916, 5.871], [1.143, 7.746, 11.663], [1.458, 0.006, 9.168], [8.186, 0.161, 13.328], [0.806, 8.001, 5.379], [0.138, 6.085, 7.044], [6.625, 2.439, 6.248], [5.569, 0.78, 13.218], [8.437, 2.024, 9.274], [5.949, 7.952, 11.201], [2.374, 4.547, 11.589], [8.648, 4.605, 10.131], [4.376, 8.385, 11.172], [2.778, 10.134, 8.264], [0.028, 8.335, 10.665], [1.266, 2.675, 8.154], [3.678, 4.028, 8.466], [6.469, 0.862, 6.768], [3.864, 7.316, 12.338], [4.246, 0.865, 12.27], [7.464, 2.631, 13.12], [7.447, 4.266, 8.028], [7.717, 10.283, 6.712], [4.834, 8.659, 7.477], [3.55, 8.438, 5.184], [7.431, 0.733, 9.507], [1.484, 5.181, 6.874], [7.299, 7.582, 7.462], [0.73, 2.556, 12.024], [7.976, 9.731, 9.156], [9.492, 8.534, 13.938], [5.354, 0.035, 5.844], [4.191, 9.97, 11.44], [2.321, 7.546, 5.806], [10.432, 1.157, 17.914], [10.259, 7.972, 20.707], [3.565, 4.382, 24.764], [6.011, 7.876, 24.812], [6.688, 1.139, 17.406], [6.33, 6.124, 23.0], [7.447, 0.876, 23.28], [2.867, 5.567, 14.38], [3.61, 6.121, 22.804], [1.957, 9.83, 19.259], [5.001, 7.901, 21.021], [8.864, 9.624, 22.803], [7.448, 4.375, 23.286], [8.818, 7.876, 24.761], [3.564, 0.877, 24.755], [2.199, 7.873, 23.282], [6.006, 0.872, 24.805], [6.576, 6.219, 16.246], [7.667, 0.846, 21.083], [1.198, 4.248, 17.352], [9.153, 9.526, 20.775], [10.36, 8.561, 17.919], [8.812, 0.878, 24.756], [2.53, 7.815, 21.194], [2.96, 5.524, 16.27], [10.112, 6.124, 24.389], [4.153, 1.174, 16.684], [2.199, 4.375, 23.286], [4.864, 9.622, 24.384], [6.329, 2.626, 22.998], [1.084, 9.625, 23.002], [9.049, 2.492, 20.738], [5.348, 2.684, 18.921], [6.009, 4.371, 24.816], [8.023, 4.335, 21.038], [8.858, 2.629, 22.804], [4.861, 6.123, 24.392], [2.196, 0.876, 23.284], [3.609, 2.632, 22.805], [9.194, 6.313, 20.731], [7.45, 7.874, 23.286], [6.593, 4.543, 19.359], [1.08, 6.124, 22.995], [7.922, 6.253, 19.237], [1.652, 6.943, 16.92], [0.289, 6.022, 13.951], [3.88, 2.737, 20.717], [8.816, 4.382, 24.762], [3.612, 9.622, 22.799], [1.079, 2.625, 22.994], [2.435, 0.932, 21.174], [4.892, 0.982, 20.825], [3.464, 7.976, 18.709], [10.202, 0.721, 20.733], [1.219, 1.185, 19.454], [8.66, 10.024, 16.318], [10.111, 9.624, 24.391], [3.826, 6.204, 20.668], [0.761, 7.872, 24.812], [0.755, 0.876, 24.813], [4.861, 2.625, 24.391], [5.108, 4.356, 20.86], [0.759, 4.372, 24.812], [6.069, 2.771, 15.288], [3.568, 7.875, 24.754], [3.651, 9.494, 20.619], [10.11, 2.625, 24.389], [6.394, 7.895, 19.531], [2.486, 4.417, 21.144], [6.357, 0.862, 19.45], [6.335, 9.623, 22.992], [8.858, 6.126, 22.803], [0.294, 3.077, 20.01], [5.947, 6.549, 12.607], [8.715, 8.581, 17.266], [6.656, 7.112, 14.356], [5.358, 9.652, 19.247], [6.647, 4.507, 17.351], [2.906, 5.458, 18.899], [8.054, 2.528, 19.013], [1.927, 6.158, 12.701], [9.019, 6.633, 14.133], [8.698, 2.584, 15.513], [0.208, 5.543, 19.63], [8.783, 7.074, 16.22], [1.465, 4.391, 19.055], [0.058, 5.11, 11.559], [8.063, 9.489, 19.012], [5.161, 2.49, 16.883], [6.859, 7.91, 17.444], [8.678, 1.575, 17.162], [7.706, 7.934, 21.17], [9.518, 9.35, 11.435], [2.564, 9.485, 16.531], [3.931, 3.774, 16.747], [4.669, 6.424, 16.311], [2.053, 8.494, 17.777], [2.584, 2.677, 19.106], [8.185, 6.236, 12.202], [5.404, 6.173, 19.226]]}, "structure_after_r2SCAN": {"cell_angstrom": [10.5, 10.5, 30.0], "elements": "Si Si O O Si O O Si O Si Si Si O O O O Si Si O O O O Si O O O O O Si O Si O O O O O Si O Si O Si O O O O O O O O O Si O Si Si Si Si O Si O O O O O Si Si O O O O O O Si O O O O O O Hf O O O O O Hf O O Hf O Hf O O Hf O O O Hf Hf O Hf Hf O O Hf O O O O Hf Hf O Hf Hf Hf O O O O Hf O O O O O O O Hf O Hf Hf O O Hf O O O O Hf Hf Hf O Hf O O O Zr Mo O O O O O Zr Zr O O O Mo O O Mo O Zr O O O O O Mo O O O", "tags": "1001111011100101110100101010010110101001110001111110100011100001001110101122122121122222211111211212222112122221212111122211111121222121212111221111111111111111111111111111", "positions_angstrom": [[7.639, 3.21, 14.626], [10.06, 7.42, 6.283], [2.42, 7.739, 7.421], [3.679, 8.076, 9.753], [9.557, 9.766, 12.966], [0.789, 3.462, 9.538], [6.502, 3.277, 10.322], [6.4, 3.985, 6.829], [7.061, 0.761, 11.062], [1.414, 1.048, 12.206], [7.122, 1.071, 12.652], [7.18, 6.887, 5.977], [9.618, 8.591, 7.335], [2.844, 1.02, 12.988], [2.889, 2.609, 8.345], [0.668, 9.123, 9.394], [1.039, 3.808, 11.104], [7.781, 3.504, 9.404], [6.654, 5.325, 5.887], [7.794, 4.815, 14.754], [2.307, 5.9, 5.626], [6.117, 7.909, 5.246], [5.107, 3.633, 11.036], [0.992, 3.598, 6.82], [4.266, 4.392, 9.895], [8.722, 7.001, 5.417], [9.665, 7.059, 10.096], [6.251, 1.048, 8.393], [8.091, 9.01, 7.7], [5.422, 4.657, 12.248], [3.432, 8.661, 8.272], [1.71, 0.561, 10.675], [0.393, 0.183, 13.111], [0.709, 1.144, 8.267], [4.437, 2.202, 11.376], [4.889, 4.062, 7.399], [9.244, 5.777, 10.967], [2.571, 5.163, 8.1], [4.986, 8.916, 5.871], [1.186, 7.724, 11.656], [1.463, 0.005, 9.164], [8.216, 0.102, 13.314], [0.806, 8.001, 5.379], [0.138, 6.085, 7.044], [6.625, 2.439, 6.248], [5.614, 0.788, 13.211], [8.452, 2.018, 9.255], [5.99, 7.926, 11.196], [2.406, 4.497, 11.622], [8.694, 4.581, 10.111], [4.416, 8.362, 11.164], [2.778, 10.134, 8.264], [0.07, 8.305, 10.652], [1.266, 2.675, 8.154], [3.678, 4.028, 8.466], [6.469, 0.862, 6.768], [3.914, 7.282, 12.323], [4.288, 0.851, 12.263], [7.565, 2.592, 13.114], [7.447, 4.266, 8.028], [7.717, 10.283, 6.712], [4.834, 8.659, 7.477], [3.55, 8.438, 5.184], [7.443, 0.73, 9.494], [1.484, 5.181, 6.874], [7.299, 7.582, 7.462], [0.75, 2.519, 12.04], [7.98, 9.725, 9.156], [9.54, 8.483, 13.92], [5.354, 0.035, 5.844], [4.239, 9.94, 11.464], [2.321, 7.546, 5.806], [10.556, 1.084, 17.915], [10.396, 7.918, 20.705], [3.717, 4.331, 24.763], [6.163, 7.826, 24.811], [6.843, 1.082, 17.41], [6.482, 6.074, 22.998], [7.599, 0.826, 23.278], [2.964, 5.538, 14.369], [3.762, 6.071, 22.802], [2.144, 9.798, 19.229], [5.14, 7.862, 21.014], [9.016, 9.573, 22.802], [7.6, 4.325, 23.284], [8.97, 7.826, 24.759], [3.716, 0.827, 24.754], [2.351, 7.823, 23.28], [6.158, 0.821, 24.803], [6.657, 6.176, 16.246], [7.815, 0.791, 21.084], [1.303, 4.196, 17.379], [9.293, 9.467, 20.771], [10.511, 8.511, 17.893], [8.964, 0.828, 24.755], [2.673, 7.771, 21.187], [3.051, 5.434, 16.252], [10.264, 6.074, 24.388], [4.313, 1.1, 16.693], [2.351, 4.325, 23.285], [5.016, 9.572, 24.382], [6.481, 2.576, 22.996], [1.236, 9.574, 23.0], [9.195, 2.433, 20.732], [5.473, 2.621, 18.907], [6.161, 4.321, 24.814], [8.179, 4.285, 21.035], [9.01, 2.579, 22.802], [5.013, 6.072, 24.39], [2.348, 0.826, 23.283], [3.761, 2.582, 22.804], [9.323, 6.262, 20.724], [7.602, 7.823, 23.284], [6.737, 4.483, 19.356], [1.232, 6.073, 22.993], [8.071, 6.204, 19.218], [1.775, 6.873, 16.935], [0.383, 5.996, 13.968], [4.013, 2.68, 20.708], [8.968, 4.331, 24.76], [3.764, 9.571, 22.798], [1.231, 2.574, 22.993], [2.579, 0.891, 21.165], [5.056, 0.946, 20.836], [3.616, 7.884, 18.723], [10.347, 0.658, 20.72], [1.358, 1.128, 19.44], [8.79, 9.954, 16.303], [10.263, 9.573, 24.389], [3.964, 6.159, 20.65], [0.913, 7.822, 24.81], [0.907, 0.826, 24.812], [5.013, 2.574, 24.389], [5.254, 4.287, 20.855], [0.911, 4.322, 24.81], [6.213, 2.71, 15.305], [3.72, 7.825, 24.752], [3.799, 9.447, 20.611], [10.262, 2.574, 24.387], [6.527, 7.85, 19.52], [2.622, 4.36, 21.137], [6.505, 0.813, 19.453], [6.487, 9.572, 22.99], [9.01, 6.076, 22.802], [0.432, 3.014, 20.0], [6.001, 6.52, 12.598], [8.849, 8.516, 17.264], [6.715, 7.048, 14.361], [5.494, 9.613, 19.248], [6.745, 4.459, 17.358], [3.074, 5.372, 18.883], [8.189, 2.472, 19.02], [1.995, 6.14, 12.697], [9.102, 6.574, 14.125], [8.842, 2.53, 15.493], [0.364, 5.499, 19.667], [8.893, 7.018, 16.211], [1.606, 4.341, 19.078], [0.086, 5.073, 11.576], [8.205, 9.422, 18.998], [5.29, 2.437, 16.889], [6.977, 7.862, 17.44], [8.818, 1.498, 17.129], [7.843, 7.885, 21.165], [9.543, 9.302, 11.421], [2.747, 9.369, 16.52], [4.048, 3.697, 16.705], [4.756, 6.344, 16.342], [2.211, 8.413, 17.779], [2.724, 2.616, 19.095], [8.238, 6.202, 12.194], [5.555, 6.119, 19.251]]}, "run_times": ["melt and quench of 2 cells with the learned potential PET-MAD, 64 runs (172 atoms): 2,144 to 6,633 s each on 4 vCPUs (AMD EPYC, Intel Xeon).", "r²SCAN relaxation, 127 runs (172 atoms): 118 to 975 s each on 16 vCPUs (AMD EPYC, Intel Xeon).", "HSE06 single point, 4 runs (172 atoms): 532 to 841 s each on 16 vCPUs (AMD EPYC)."]}